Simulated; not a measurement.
{"formula": "YSc3O6", "space_group": "P2_1/m", "property": "point defect", "of": {"defect": "interstitial H"}, "method": {"name": "DD-RSH-CAM supercell at one k-point, with the atoms held where r²SCAN left them after a search in PBEsol, and corrected for its size", "program": "VASP 6.6.1, with our DFT code for the band gap and the permittivities, and pydefect 0.10.1 for the correction", "known_error": "Hydrogen's levels were 0.13 eV from measured ones on average in eight semiconductors, though in wide gaps it came out deep where a shallow state is also seen."}, "notes": ["Charges from +1 to −1 were calculated, in a supercell of 80 atoms whose images lie 10.2 Å apart. There, at one mean-value k-point, away from Γ, VASP relaxed eleven defect structures with PBEsol, and then, with r²SCAN, the best at each charge that the defect held. A relaxation stops, often at its first step in the second functional, once it is predicted to gain under 4 meV more in the first or 8 meV in the second, and that gain is counted. One that runs out of steps may have up to 50 meV left. The size correction (after Kumagai and Oba) uses a static permittivity of 18 to 22 by axis.", "Only its likeliest places were calculated, so a lower one may have been missed. Only the nearest neighbours are listed, so longer bonds may be left out.", "In our tests on nine oxides of Zn, Cd or main-group metals, DD-RSH-CAM's gap was always wider than the measured one, by 0.7 eV on average. So this gap may be too wide, and levels may lie nearer one edge or both than is given.", "The remaining notes are on the crystal's structure and ground state.", "The gap in r²SCAN is typically 20 to 30% too narrow, by our tests."], "values": {"host_band_gap_eV": 5.42, "stable_charges": [1, -1], "transition_levels": [{"charges": "+1/-1", "above_valence_band_eV": 4.4, "below_conduction_band_eV": 1.02}]}, "structure": {"cell": {"a": 8.65, "b": 3.183, "c": 8.791, "beta": 108.04}, "sites": [["Y", "2e", 0.0567, 0.25, 0.1948], ["Sc", "2e", 0.1676, 0.25, 0.5907], ["Sc", "2e", 0.4519, 0.25, 0.3308], ["Sc", "2e", 0.677, 0.25, 0.0091], ["O", "2e", 0.1179, 0.25, 0.9559], ["O", "2e", 0.3975, 0.25, 0.5584], ["O", "2e", 0.465, 0.25, 0.102], ["O", "2e", 0.7219, 0.25, 0.7703], ["O", "2e", 0.7949, 0.25, 0.2573], ["O", "2e", 0.9243, 0.25, 0.5924]], "relaxed_in": "r²SCAN", "starting_structure": "a calculated one from the Alexandria database"}, "ground_state": {"method": "r²SCAN", "program": "our DFT code", "energy_above_hull_meV_per_atom": 42, "magnetic_order": "none"}, "notes_on_the_results": {"notes": ["VASP then ran DD-RSH-CAM on three of the defect's structures and on the perfect cell, with the atoms held. Those are the states that were stable in r²SCAN or might become so, and the hybrid hasn't tested any other charge. The valence-band top is the perfect cell's highest level, moved by r²SCAN's step from its k-point to the true top, and the gap of 5.4 eV is DD-RSH-CAM's by our DFT code. DD-RSH-CAM's share of exact exchange falls from 100% at short range to 22% at long range, which is the inverse of the crystal's electronic permittivity, and is half way between at 0.3 Å.", "As the Fermi level rises through the gap, the defect's charge goes from +1 to −1. (+1/−1) lies 4.40 eV above the valence-band top and 1.02 eV below the conduction-band bottom. It takes more than one electron at once (negative U), and there the charge 0 lies 0.99 eV higher by a hydrogen-like estimate.", "Counting from the valence-band top, the study from r²SCAN's energies, in HSE06's gap of 4.3 eV, has (+1/−1) at 3.48 eV. That puts (+1/−1) 0.79 eV below HSE06's conduction-band bottom.", "At a charge of +1, it has 1 O at 1.11 Å. At a charge of −1, it has 3 Sc at 1.96 to 1.99 Å and 5 O at 2.19 to 2.33 Å."]}, "run_times": {"this_property": ["Our DFT code, r²SCAN DFPT permittivity and Born charges with their ground state (20 atoms, 48 k-points, further k-points of its own for the field's response): 3 s on one H100 GPU.", "Our DFT code, RPA@r²SCAN dielectric matrix at one q-point with its ground state (20 atoms, 3 k-points, 960 empty bands, 150 eV screening cutoff): 13 s on 16 vCPUs (AMD EPYC).", "Our DFT code, DD-RSH-CAM single point (20 atoms, 30 k-points): 44 s on 16 vCPUs (AMD EPYC).", "Our DFT code, r²SCAN single point (20 atoms, 48 k-points): 11 s on 4 vCPUs (Intel Xeon 6975P-C).", "Our DFT code, HSE06 single point (20 atoms, 30 k-points): 38 s on 16 vCPUs (Intel Xeon).", "Our DFT code, r²SCAN single point with band energies (20 atoms, 84 k-points, bands at 4 k-points): 5 s on 16 vCPUs (AMD EPYC).", "Our DFT code, r²SCAN DFPT Γ-point phonons, permittivity and Born charges with their ground state (20 atoms, 48 k-points, further k-points of its own for the field's response): 5 s on one H100 GPU.", "pydefect, finite-size charge corrections, 15 runs: 2 to 4 s each on 4 vCPUs, summing to 38 s.", "Its runs, timed or not, include those on the perfect crystal, and the semilocal search for the defect's structures."]}}